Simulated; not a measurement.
{"formula": "CaMgSe2", "space_group": "R-3m", "property": "point defect", "of": {"defect": "Li on Mg's site"}, "method": {"name": "DD-RSH-CAM supercell at one k-point, with the atoms held where r²SCAN left them after a search in PBEsol, and corrected for its size", "program": "VASP 6.6.1, with our DFT code for the band gap and the permittivities, and pydefect 0.10.1 for the correction", "known_error": "Four deep acceptors' levels were 0.4 to 1.2 eV deeper than measured."}, "notes": ["Charges from +1 to −1 were calculated, in a supercell of 48 atoms whose images lie 10.7 Å apart. There, at one mean-value k-point, away from Γ, VASP relaxed ten defect structures with PBEsol, and then, with r²SCAN, the best at each charge that the defect held. A relaxation stops, often at its first step in the second functional, once it is predicted to gain under 4 meV more in the first or 8 meV in the second, and that gain is counted. One that runs out of steps may have up to 50 meV left. The size correction (after Kumagai and Oba) uses a static permittivity of 13.6 to 13.7 by axis.", "Only the nearest neighbours are listed, so longer bonds may be left out.", "The remaining notes are on the crystal's structure and ground state.", "The gap in r²SCAN is typically 20 to 30% too narrow, by our tests."], "structure": {"cell": {"a": 4.034, "c": 19.771}, "sites": [["Ca", "3a", 0, 0, 0], ["Mg", "3b", 0, 0, 0.5], ["Se", "6c", 0, 0, 0.2433]], "relaxed_in": "r²SCAN", "starting_structure": "a calculated one from the Alexandria database"}, "values": {"host_band_gap_eV": 3.93, "stable_charges": [0, -1], "further_charges_may_be_stable": true, "transition_levels": [{"charges": "0/-1", "above_valence_band_eV": 0.12, "below_conduction_band_eV": 3.81}]}, "ground_state": {"method": "r²SCAN", "program": "our DFT code", "energy_above_hull_meV_per_atom": 27, "magnetic_order": "none"}, "notes_on_the_results": {"notes": ["VASP then ran DD-RSH-CAM on two of the defect's structures and on the perfect cell, with the atoms held. Those are the states that were stable in r²SCAN or might become so, and the hybrid hasn't tested any other charge. The valence-band top is the perfect cell's highest level, moved by r²SCAN's step from its k-point to the true top, and the gap of 3.9 eV is DD-RSH-CAM's by our DFT code. DD-RSH-CAM's share of exact exchange falls from 100% at short range to 18% at long range, which is the inverse of the crystal's electronic permittivity, and is half way between at 0.4 Å.", "As the Fermi level rises through the gap, the defect's charge goes from 0 to −1. (0/−1) lies 0.12 eV above the valence-band top and 3.81 eV below the conduction-band bottom. No positive state was found to be stable in the gap (but no starting structure put a second hole into the first one's distortion).", "Counting from the valence-band top, the study from r²SCAN's energies, in HSE06's gap of 3.4 eV, has (0/−1) at 0.08 eV. That puts (0/−1) 3.28 eV below HSE06's conduction-band bottom. That study's energy at a charge of 0 isn't plain r²SCAN's, whose self-interaction tends to spread a carrier. The trapped hole's energy is taken from its orbital, as calculated in the same structure without that carrier.", "At a charge of −1, it has 6 Se at 2.80 to 2.86 Å, where Mg had 6 Se at 2.78 Å. At a charge of 0, with one unpaired electron and 75% of the atoms' spin on two Se, it has 6 Se at 2.60 to 2.90 Å, where Mg had 6 Se at 2.78 Å, and lies 0.3 Å off the site."]}, "run_times": {"this_property": ["Our DFT code, r²SCAN DFPT permittivity and Born charges with their ground state (4 atoms, 108 k-points, further k-points of its own for the field's response): 21 s on 4 vCPUs (AMD EPYC).", "Our DFT code, RPA@r²SCAN dielectric matrix at one q-point with its ground state (4 atoms, 4 k-points, 834 empty bands, 150 eV screening cutoff): 13 s on 4 vCPUs (Intel Xeon).", "Our DFT code, DD-RSH-CAM single point (4 atoms, 108 k-points): 17 s on 16 vCPUs (Intel Xeon).", "Our DFT code, r²SCAN single point (4 atoms, 108 k-points): 3 s on 4 vCPUs (Intel Xeon).", "Our DFT code, HSE06 single point (4 atoms, 108 k-points): 6 s on 16 vCPUs (Intel Xeon).", "Our DFT code, r²SCAN single point with band energies (4 atoms, 196 k-points, bands at 4 k-points): 4 s on 4 vCPUs (Intel Xeon).", "Our DFT code, r²SCAN DFPT Γ-point phonons, permittivity and Born charges with their ground state (4 atoms, 108 k-points, further k-points of its own for the field's response): 26 s on 4 vCPUs (AMD EPYC).", "pydefect, finite-size charge corrections, 14 runs: 2 to 3 s each on 4 vCPUs (AMD EPYC), summing to 39 s.", "Its runs, timed or not, include those on the perfect crystal, and the semilocal search for the defect's structures."]}}